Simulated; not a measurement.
{"title": "On MgCl₂(10-14), one Mg atom takes 2 PMe₃", "sort": "ligand addition", "process": "A model of a step in thermal atomic layer etching. Materials and reagents are varied systematically, so this pair needn't be a known or workable etch.", "surface": "MgCl₂(10-14). The reacting atom is one of the top Mg atoms, chosen for its low coordination. It starts with 5 Cl as neighbours, of which no Cl is terminal.", "notation": "Each energy is that of its equation's right side less the left, so it's negative where energy is released. What isn't in square brackets is a gas. PMe₃ is trimethylphosphine.", "series": [{"series": "On chlorides, heavier halides and chlorinated surfaces, a metal atom takes 2 PMe₃", "what_changes": "the surface", "here": "MgCl₂(10-14)"}, {"series": "On the (10-14) face of a dichloride of the CdCl₂ type, a metal atom takes 2 PMe₃", "what_changes": "the compound", "here": "MgCl₂"}, {"series": "On MgCl₂(10-14), one Mg atom takes 2 of a neutral base", "what_changes": "the ligand", "here": "PMe₃"}, {"series": "On MgCl₂(10-14), one Mg atom takes one PMe₃ after another", "what_changes": "their number", "here": 2}], "method": {"slab": "The slab was cut from the crystal, at r²SCAN+rVV10's lattice, as a stoichiometric and nonpolar one whose ending the learned potential PET-MAD chose. Both its sides were relaxed in r²SCAN+rVV10 before its lowest atoms were held. For this record DFT relaxed all but the 18 held atoms of the slab's 72 (Mg₂₄Cl₄₈), in a periodic cell of 13.03 by 13.03 Å at 113° (1.56 nm²) that is 27.5 Å high.", "dft": "Plane-wave PAW DFT in our DFT code, with a cutoff of 570 eV (around which the plane waves fade out), the Γ point alone, Gaussian smearing of 0.02 eV and a dipole correction. Each gas is one molecule in a box, at the same cutoff. Structures were converged on r²SCAN+rVV10's own forces, to 0.03 eV/Å unless a doubt says otherwise, by our optimiser, in which a learned potential only chooses the next point. Each energy is then a single point with a search for lower electronic states, magnetic ones included. The values in HSE06-D3(BJ), rev-vdW-DF2, RPBE and ωB97M-V are such single points on r²SCAN+rVV10's structures, and not those methods' own minima or saddles. RPBE has no dispersion term, so can put a state that dispersion binds, as it does a large adsorbed molecule, far too high.", "search": "Each changed surface was searched with the potential PET-MAD-S 1.6, learned from r²SCAN without spin, with D3(BJ) added, in 144 to 480 relaxations from random starts, short hot dynamics, ligands placed anew and hops of anions. Only forms in which every ligand is whole and bonded to the reacting atom, and no other metal atom has moved by over 1.6 Å, were counted. Those counts include a deeper search, from new starts and with more moves of anions, for the surface with 2 PMe₃ on its Mg atom and the surface without its Mg atom and 2 Cl. The vacancy was also searched without the limit on moves, which gained 0.1 eV at most. Molecules' shapes and spins were searched with the learned potential OrbMol-v2. DFT relaxed the lowest one or few of each, and its own lowest is given. A lower form may exist.", "crystal": "The bulk crystal is MgCl₂ in the space group R-3m, relaxed in r²SCAN+rVV10, with a 7×7×7 mesh of k-points."}, "known_errors": ["This sort of step hasn't been checked against measurements on surfaces.", "A search with twice the effort and another seed led DFT to a form of one of the changed surfaces over 0.1 eV lower in 11 of 46 repeated cases (by up to 1.33 eV). Those repeats were made without any deeper search. On halides, slabs with 1.5 to 2.1 times the atoms changed 12 cases' energies by 0.076 eV on average (2.1% of their mean size), and by at most 0.22. VASP, on the same structures and where it found the same total moments, changed 26 cases' energies by 0.035 eV on average (1.3% of their mean size), and by at most 0.18. A finer k-mesh changed 24 cases' energies by 0.007 eV on average (0.2% of their mean size), and by at most 0.08.", "With two or more ligands on the atom, one search alone can miss a far lower form. ", "Molecules and crystals passed our check of the changes between like cases, against measured or tabulated enthalpies, which include the vibrations that these energies lack. r²SCAN+rVV10's mean errors, with their shares of the enthalpies' mean size, were 0.17 eV (5%) for 19 sublimations of halides, 0.10 eV (9%) for 13 gaseous dimers and adducts, 0.31 eV (33%) for 9 gas reactions that each exchange two to four F for Cl (half of it from InF₃ alone) and 0.33 eV (35%) for 4 reactions that form gaseous acetylacetonates. In the first two groups its values mostly lie above the enthalpies. On r²SCAN+rVV10's structures the four shares were 4, 8, 50 and 52% in HSE06-D3(BJ); 11, 10, 39 and 46% in rev-vdW-DF2; 43, 42, 41 and 53% in RPBE; 4, 5, 35 and 24% in ωB97M-V.", "Energies are electronic ones, extrapolated to no smearing, with no zero-point, thermal or entropy terms and no spin–orbit coupling. They hold for this slab and coverage, and the slab's size wasn't varied for this case.", "These are differences between minima. No barrier was calculated, nor any decomposition of the ligands, and each gas is the one written molecule, though some would condense or form larger ones."], "values": [{"quantity": "energy to take up the last ligand", "definition": "[the surface with 1 PMe₃ on its Mg atom] + PMe₃ → [the surface with 2 PMe₃ on its Mg atom]", "eV": {"r²SCAN+rVV10": -0.23, "HSE06-D3(BJ)": -0.36, "rev-vdW-DF2": -0.2, "RPBE": 0.69, "ωB97M-V": -0.28}, "agreement": "The 4 methods with dispersion agree on the sign, and span 0.16 eV, or 70% of r²SCAN+rVV10's value. RPBE, without dispersion, has the opposite sign to r²SCAN+rVV10."}, {"quantity": "energy for the atom to leave with its ligands", "definition": "[the surface with 2 PMe₃ on its Mg atom] → [the surface without its Mg atom and 2 Cl] + MgCl₂(PMe₃)₂", "eV": {"r²SCAN+rVV10": 2.55, "HSE06-D3(BJ)": 2.82, "rev-vdW-DF2": 2.35, "RPBE": 0.25, "ωB97M-V": 2.77}, "agreement": "The 4 methods with dispersion agree on the sign, and span 0.47 eV, or 18% of r²SCAN+rVV10's value. RPBE, without dispersion, has the same sign as r²SCAN+rVV10."}, {"quantity": "energy for the atom to leave as its plain halide", "definition": "[the starting surface] → [the surface without its Mg atom and 2 Cl] + MgCl₂", "eV": {"r²SCAN+rVV10": 3.39, "HSE06-D3(BJ)": 3.48, "rev-vdW-DF2": 3.07, "RPBE": 1.98, "ωB97M-V": 3.39}, "agreement": "The 4 methods with dispersion agree on the sign, and span 0.41 eV, or 12% of r²SCAN+rVV10's value. RPBE, without dispersion, has the same sign as r²SCAN+rVV10."}, {"quantity": "energy of the whole removal from this site", "definition": "[the starting surface] + 2 PMe₃ → [the surface without its Mg atom and 2 Cl] + MgCl₂(PMe₃)₂", "eV": {"r²SCAN+rVV10": 1.21, "HSE06-D3(BJ)": 1.23, "rev-vdW-DF2": 1.14, "RPBE": 0.5, "ωB97M-V": 1.38}, "agreement": "The 4 methods with dispersion agree on the sign, and span 0.24 eV, or 20% of r²SCAN+rVV10's value. RPBE, without dispersion, has the same sign as r²SCAN+rVV10."}, {"quantity": "energy of the whole removal from the bulk crystal", "definition": "[one Mg atom's share of the bulk crystal] + 2 PMe₃ → MgCl₂(PMe₃)₂", "eV": {"r²SCAN+rVV10": 0.53, "HSE06-D3(BJ)": 0.53, "rev-vdW-DF2": 0.48, "RPBE": 0.04, "ωB97M-V": 0.69}, "agreement": "The 4 methods with dispersion agree on the sign, and span 0.21 eV, or 40% of r²SCAN+rVV10's value. RPBE, without dispersion, has the same sign as r²SCAN+rVV10."}], "notes": ["In the search for the surface with 2 PMe₃ on its Mg atom, the learned potential met a form 0.77 eV below its own lowest, in which a ligand was no longer bonded to the reacting atom, and which DFT didn't calculate. That form was passed over, so the state may be metastable.", "With 2 PMe₃, 1 of the surface's own Cl has gone to a new site, and that state's energy includes this, on which the methods can differ much."], "states": {"about": "All of these are r²SCAN+rVV10's, unless a key names another method. An atom's number is its place in the cell, and a bonded neighbour is any atom within about 1.3 times the sum of the covalent radii. A slab's gap and edges are those of the whole thin slab at its k-points, surface states and underside included, so they aren't the material's own. Where a molecule has no bound empty level, its LUMO is a state of its box. The dipole is the whole cell's, and is positive where its positive end is on top. Numbers differ from state to state. Positions are those of the reacting atom, its ligands and their bonded neighbours, or of the atoms around a vacancy, with the vacuum along +z.", "each": [{"state": "the starting surface", "formula": "Mg₂₄Cl₄₈", "bonded_neighbours_Å": {"Mg24": "Cl66 2.39, Cl61 2.39, Cl48 2.44, Cl58 2.56, Cl59 2.56"}, "bonds_that_tie_it_to_the_surface_Å": {"Mg24": [2.39, 2.39, 2.44, 2.56, 2.56]}, "bader_charges_e": {"Mg24": 1.74}, "gap_eV": {"r²SCAN+rVV10": 6.11, "HSE06-D3(BJ)": 6.69}, "band_edges_from_the_vacuum_eV": {"r²SCAN+rVV10": {"highest_filled": -7.84, "lowest_empty": -1.73}, "HSE06-D3(BJ)": {"highest_filled": -8.43, "lowest_empty": -1.74}}, "dipole_e_Å": 0.01, "positions_Å": "Mg24 9.83 1.74 13.87; Cl48 9.98 1.96 11.45; Cl58 9.31 4.24 13.98; Cl59 12.34 2.24 13.98; Cl61 10.53 -0.49 14.39; Cl66 7.51 1.51 14.39"}, {"state": "the surface with 1 PMe₃ on its Mg atom", "formula": "Mg₂₄PC₃H₉Cl₄₈", "bonded_neighbours_Å": {"Mg24": "Cl61 2.44, Cl66 2.44, Cl48 2.56, Cl59 2.65, Cl58 2.65, P73 2.62"}, "bonds_that_tie_it_to_the_surface_Å": {"Mg24": [2.44, 2.44, 2.56, 2.65, 2.65]}, "ligands'_bonds_to_metal_atoms_Å": ["PMe₃: P73–Mg24 2.62"], "rise_from_its_starting_place_Å": 0.32, "bader_charges_e": {"Mg24": 1.72, "P73": 1.57, "sum over the ligands": 0.04}, "gap_eV": {"r²SCAN+rVV10": 5.2, "HSE06-D3(BJ)": 5.73}, "dipole_e_Å": 0.64}, {"state": "the surface with 2 PMe₃ on its Mg atom", "formula": "Mg₂₄P₂C₆H₁₈Cl₄₈", "other_starts_relaxed_by_dft_lie_higher_by_eV": [0.0, 0.0, 0.87, 0.89, 0.91, 1.05], "bonded_neighbours_Å": {"Mg24": "Cl66 2.46, Cl59 2.53, Cl46 2.79, P86 2.53, P73 2.55"}, "bonds_that_tie_it_to_the_surface_Å": {"Mg24": [2.46, 2.53, 2.79]}, "ligands'_bonds_to_metal_atoms_Å": ["PMe₃: P73–Mg24 2.55", "PMe₃: P86–Mg24 2.53"], "rise_from_its_starting_place_Å": 1.51, "bader_charges_e": {"Mg24": 1.69, "P73": 1.56, "P86": 1.55, "sum over the ligands": 0.06}, "gap_eV": {"r²SCAN+rVV10": 5.12, "HSE06-D3(BJ)": 5.66}, "band_edges_from_the_vacuum_eV": {"r²SCAN+rVV10": {"highest_filled": -6.32, "lowest_empty": -1.2}, "HSE06-D3(BJ)": {"highest_filled": -6.85, "lowest_empty": -1.19}}, "dipole_e_Å": 0.48, "positions_Å": "Mg24 10.40 2.84 15.38; Cl46 7.92 3.46 16.47; Cl59 12.52 2.56 14.02; Cl66 9.55 4.66 13.96; P73 11.36 3.86 17.50; C74 13.17 3.92 17.67; C75 10.81 2.96 18.98; C76 10.83 5.57 17.81; H77 13.46 4.33 18.64; H78 13.59 4.53 16.88; H79 13.56 2.90 17.57; H80 11.17 1.94 18.93; H81 11.19 3.44 19.89; H82 9.72 2.95 19.01; H83 9.74 5.61 17.82; H84 11.21 5.94 18.77; H85 11.18 6.22 17.01; P86 9.17 0.67 14.92; C87 10.05 -0.62 13.99; C88 8.61 -0.21 16.41; C89 7.62 0.95 14.01; H90 10.84 -1.03 14.63; H91 9.37 -1.43 13.74; H92 10.47 -0.21 13.07; H93 7.99 0.45 17.01; H94 9.48 -0.52 16.99; H95 8.03 -1.09 16.12; H96 7.15 0.00 13.77; H97 6.93 1.51 14.65; H98 7.81 1.49 13.08"}, {"state": "PMe₃", "formula": "PC₃H₉", "bader_charges_e": {"P1": 1.6}}, {"state": "the surface without its Mg atom and 2 Cl", "formula": "Mg₂₃Cl₄₆", "bonded_neighbours_Å": {"Cl46": "Mg20 2.39, Mg17 2.39", "Cl63": "Mg23 2.30, Mg17 2.50", "Cl57": "Mg15 2.29, Mg20 2.50", "Mg17": "Cl46 2.39, Cl63 2.50, Cl49 2.51, Cl56 2.58, Cl44 2.59, Cl32 2.61", "Mg23": "Cl63 2.30, Cl62 2.34, Cl56 2.39, Cl54 2.40", "Mg15": "Cl57 2.29, Cl59 2.34, Cl47 2.39, Cl58 2.40", "Cl56": "Mg23 2.39, Mg14 2.50, Mg17 2.58", "Mg14": "Cl44 2.46, Cl31 2.47, Cl40 2.47, Cl56 2.50, Cl41 2.53, Cl54 2.54"}, "gap_eV": {"r²SCAN+rVV10": 5.61, "HSE06-D3(BJ)": 6.21}, "dipole_e_Å": 0.23, "positions_Å": "Mg14 6.40 6.47 11.41; Mg15 13.34 -0.01 13.90; Mg17 9.42 4.27 11.63; Mg23 6.79 4.21 13.86; Cl46 9.98 1.95 11.47; Cl56 6.86 4.01 11.48; Cl57 12.39 2.07 14.11; Cl63 9.07 4.16 14.10"}, {"state": "MgCl₂(PMe₃)₂", "formula": "MgP₂C₆H₁₈Cl₂", "bonded_neighbours_Å": {"Mg1": "Cl2 2.27, Cl3 2.27, P17 2.59, P4 2.59"}, "bader_charges_e": {"Mg1": 1.68, "Cl2": -0.88, "Cl3": -0.87, "P4": 1.56, "P17": 1.56}, "homo_lumo_gap_eV": {"r²SCAN+rVV10": 5.37, "HSE06-D3(BJ)": 5.79}, "positions_Å": "Mg1 8.86 9.71 9.23; Cl2 9.28 10.15 11.42; Cl3 7.32 8.54 8.05; P4 11.00 8.38 8.61; C5 10.76 6.79 9.47; C6 11.30 7.87 6.88; C7 12.63 8.93 9.20; H8 9.84 6.33 9.11; H9 11.60 6.12 9.29; H10 10.66 6.98 10.54; H11 11.58 8.74 6.28; H12 10.38 7.46 6.48; H13 12.10 7.13 6.82; H14 13.39 8.15 9.07; H15 12.94 9.83 8.66; H16 12.55 9.18 10.26; P17 8.35 12.09 8.36; C18 6.71 12.44 9.06; C19 9.34 13.52 8.91; C20 8.10 12.38 6.57; H21 6.76 12.38 10.15; H22 6.01 11.68 8.71; H23 6.35 13.43 8.76; H24 8.86 14.46 8.65; H25 10.33 13.48 8.45; H26 9.47 13.45 9.99; H27 7.66 13.36 6.39; H28 7.45 11.61 6.18; H29 9.06 12.32 6.05"}, {"state": "MgCl₂", "formula": "MgCl₂", "bonded_neighbours_Å": {"Mg1": "Cl3 2.17, Cl2 2.17"}, "bader_charges_e": {"Mg1": 1.7, "Cl3": -0.85}}]}, "run_times": ["r²SCAN+rVV10 relaxation in our DFT code, with the learned potential PET-MAD choosing the steps, 11 runs (69 to 98 atoms): 32 to 130 s each on 16 vCPUs (AMD EPYC, Intel Xeon).", "r²SCAN+rVV10 single point in our DFT code, with a search for lower electronic states, 11 runs (69 to 98 atoms): 41 to 116 s each on 16 vCPUs (AMD EPYC, Intel Xeon).", "search for low forms with the learned potential PET-MAD and D3(BJ), 7 runs (69 to 98 atoms): 631 to 1,695 s each on 16 vCPUs (AMD EPYC, Intel Xeon).", "search for low forms with the learned potential PET-MAD and D3(BJ) (72 atoms): 711 s on 32 vCPUs (AMD EPYC).", "rev-vdW-DF2 single point in our DFT code, with a search for lower electronic states, 5 runs (69 to 98 atoms): 30 to 113 s each on 16 vCPUs (AMD EPYC, Intel Xeon).", "RPBE single point in our DFT code, with a search for lower electronic states, 5 runs (69 to 98 atoms): 20 to 52 s each on 16 vCPUs (AMD EPYC, Intel Xeon).", "HSE06-D3(BJ) single point in our DFT code, with a search for lower electronic states, 3 runs (69 to 72 atoms): 12 to 16 s each on one H200.", "ωB97M-V single point in our DFT code, with a search for lower electronic states, 3 runs (69 to 72 atoms): 26 to 29 s each on one H200.", "HSE06-D3(BJ) single point in our DFT code, with a search for lower electronic states, 2 runs (85 to 98 atoms): 383 to 634 s each on 16 vCPUs (AMD EPYC 9755, Intel Xeon).", "ωB97M-V single point in our DFT code, with a search for lower electronic states, 2 runs (85 to 98 atoms): 682 to 1,191 s each on 16 vCPUs (AMD EPYC, Intel Xeon).", "search for a molecule's low forms with the learned potential OrbMol-v2, 3 runs (3 to 29 atoms): 8 to 120 s each on 8 vCPUs (AMD EPYC).", "r²SCAN+rVV10 relaxation of a molecule in our DFT code, with the learned potential OrbMol-v2 choosing the steps, 3 runs (3 to 29 atoms): 14 to 124 s each on 16 vCPUs (AMD EPYC, Intel Xeon).", "r²SCAN+rVV10 single point of a molecule in our DFT code, with a search for lower electronic states, 2 runs (3 to 13 atoms): 36 to 38 s each on 8 vCPUs (AMD EPYC).", "rev-vdW-DF2 single point of a molecule in our DFT code, with a search for lower electronic states, 2 runs (3 to 13 atoms): 22 to 24 s each on 8 vCPUs (AMD EPYC).", "RPBE single point of a molecule in our DFT code, with a search for lower electronic states, 2 runs (3 to 13 atoms): 12 to 13 s each on 8 vCPUs (AMD EPYC).", "HSE06-D3(BJ) single point of a molecule in our DFT code, with a search for lower electronic states, 2 runs (3 to 13 atoms): 25 to 32 s each on 8 vCPUs (AMD EPYC).", "ωB97M-V single point of a molecule in our DFT code, with a search for lower electronic states, 2 runs (3 to 13 atoms): 52 to 83 s each on 8 vCPUs (AMD EPYC).", "r²SCAN+rVV10 single point of a molecule in our DFT code, with a search for lower electronic states (29 atoms): 67 s on 16 vCPUs (AMD EPYC).", "rev-vdW-DF2 single point of a molecule in our DFT code, with a search for lower electronic states (29 atoms): 116 s on 16 vCPUs (Intel Xeon).", "RPBE single point of a molecule in our DFT code, with a search for lower electronic states (29 atoms): 36 s on 16 vCPUs (Intel Xeon).", "HSE06-D3(BJ) single point of a molecule in our DFT code, with a search for lower electronic states (29 atoms): 175 s on 16 vCPUs (AMD EPYC).", "ωB97M-V single point of a molecule in our DFT code, with a search for lower electronic states (29 atoms): 695 s on 16 vCPUs (AMD EPYC 9755).", "r²SCAN+rVV10 single point of the bulk crystal in our DFT code, with a search for lower electronic states (3 atoms): 4 s on 16 vCPUs (AMD EPYC).", "rev-vdW-DF2 single point of the bulk crystal in our DFT code, with a search for lower electronic states (3 atoms): 4 s on 16 vCPUs (AMD EPYC).", "RPBE single point of the bulk crystal in our DFT code, with a search for lower electronic states (3 atoms): 4 s on 16 vCPUs (AMD EPYC).", "HSE06-D3(BJ) single point of the bulk crystal in our DFT code, with a search for lower electronic states (3 atoms): 69 s on 16 vCPUs (AMD EPYC).", "ωB97M-V single point of the bulk crystal in our DFT code, with a search for lower electronic states (3 atoms): 16 s on one H200."]}